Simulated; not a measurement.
{"material": "amorphous SiO₂/largely crystalline HfO₂ with an oxide layer of 50% Tm and 50% Zr", "family": "dipole layers between amorphous silica and largely crystalline hafnia", "design": {"dopant": "Tm", "codopant": "Zr", "share": 50}, "added_cations_1e14_per_cm2": {"Tm": 3.63, "Zr": 3.63}, "method": "Learned potentials made this structure. NEP89 quenched the two films, and PET-MAD relaxed them, and then, with every mass set to 25 u, melted the middle of the stack at 5000 K, held it at 3200 K for 4.5 ps, cooled it to 1400 K in 9 ps and then to 100 K, and relaxed it. r²SCAN in our DFT code at 500 eV (PAW, Γ point, dipole correction) then relaxed it for up to 12 steps, towards 0.12 eV/Å. Atoms tagged 0 stayed where the potentials put them, and those tagged 2 moved as one body. The undoped stacks' and crystalline oxides' values were calculated beforehand in our DFT code, with the same PAW files. A threshold shift is the vacuum step of a blank, which is the same stack with a layer of HfO₂, less this stack's. The learned potential is poor for open 4f shells, so it melted Lu in place of Tm, and only the DFT relaxation tells the two apart. There Tm is trivalent, with its 4f electrons held in the core, so their levels are left out of the gap.", "check_against_measurements": "This method missed its check: for six elements, differences between mean shifts were 0.32 V off, where 0.25 was allowed and predicting no change gives 0.44. That supports a large change's direction, and not its size. The other quantities are unchecked. No measured shift was compared for Tm. No measured shift was compared for Zr.", "limits": "There is no silicon channel, gate metal or fixed charge, and the layer was put at the interface by hand. The potentials have no explicit long-range electrostatics. PET-MAD's energies favour large dipoles more than r²SCAN's do, so it probably exaggerates differences between layers. The slab's free faces can set its gap. The melt's height is fixed by an assumed volume for each oxide, which the added thickness mostly repeats.", "note": "This is one small glass. Its step scatters from glass to glass by 0.6 to 1.2 V, depending on the layer, so only the mean of many is a prediction. A state's shares are as our DFT code divides it among the atoms, and another division would give other shares.", "caution": "Some of these results are doubtful; see the notes after them.", "zero_of_the_shifts": "The blank only adds HfO₂ to HfO₂, which should shift nothing, yet its vacuum step lies 0.26 ± 0.05 V from that of the stack with no layer, for an unknown cause. So the zero of these shifts is unsure by about that much, and those from the blank were mostly more negative than the measured ones. This layer's mean shift is negative from the blank and positive from the stack with no layer, so the calculation doesn't show which way it moves a threshold.", "threshold_shift_of_all_cells_V": {"mean": -0.135, "standard_error": 0.071, "cells": 128, "mean_from_the_stack_with_no_layer": 0.13}, "r2SCAN": {"vacuum_step_hafnia_less_silica_eV": -1.24, "slab_gap_eV": 4.109, "highest_filled_state_shares": {"O": 0.93, "Si": 0.0, "Hf": 0.06, "Tm": 0.01, "Zr": 0.0}, "lowest_empty_state_shares": {"O": 0.38, "Si": 0.01, "Hf": 0.21, "Tm": 0.04, "Zr": 0.36}, "threshold_shift_V": -0.344, "largest_force_left_eV_per_angstrom": 0.109, "dopants": {"Tm": {"effective_coordination_number": 5.2, "oxygen_bond_angstrom": 2.203, "share_of_its_oxygens_on_Si": 0.29, "share_of_its_oxygens_on_Hf": 0.81}, "Zr": {"effective_coordination_number": 4.94, "oxygen_bond_angstrom": 2.056, "share_of_its_oxygens_on_Si": 0.38, "share_of_its_oxygens_on_Hf": 0.57}}, "Si_O_Si_bridges": 41, "oxygens_on_one_Si": 14, "O_O_bonds": 0}, "structure_from_the_learned_potentials": {"cell_angstrom": [10.5, 10.5, 29.0], "elements": "O O Si O O O O Si O O O Si O O O Si O Si Si O O O O O O O Si O Si Si O O O Si O O Si O Si O Si O O O O Si O O Si O Si O O O O Si O O Si O O Si Si O O Si Si O Si Si O O O Hf O Hf O Hf Hf Hf Hf Hf O O O O O Hf O O O O O O O Hf O Hf O Hf O Hf O O Hf O Hf O Hf O O O Hf O O O O Hf O O O O O Hf O Hf Hf O O O Hf O Hf O O O O Hf O Hf O O O O Tm O Tm O O O O Zr O O Tm O O O Tm Zr Zr O Zr O O O", "tags": "0111011001111001111101001101100101010000011001100000110001111011000011011112221212222212111212112221222111221211112221221212112112111111222221211111111111111111111111", "positions_angstrom": [[8.967, 6.445, 8.229], [4.982, 0.543, 14.718], [2.339, 3.67, 11.71], [5.129, 6.707, 9.818], [9.405, 0.626, 8.116], [9.112, 6.441, 12.339], [9.134, 4.81, 10.322], [9.169, 3.607, 6.36], [5.308, 5.463, 5.402], [5.454, 2.831, 13.353], [4.15, 7.365, 12.115], [7.977, 7.528, 11.952], [2.709, 8.794, 13.742], [7.286, 8.563, 7.993], [1.901, 3.538, 7.642], [0.782, 0.62, 13.763], [10.278, 4.22, 12.605], [2.014, 4.323, 9.024], [9.074, 10.426, 9.498], [2.487, 9.925, 9.841], [4.008, 9.13, 7.482], [3.595, 4.731, 9.189], [6.119, 5.39, 7.834], [0.86, 5.498, 8.903], [5.344, 10.301, 11.408], [9.877, 7.565, 15.384], [3.455, 10.267, 8.478], [7.664, 4.178, 12.609], [1.217, 9.98, 10.919], [6.698, 5.622, 6.282], [3.082, 10.198, 5.32], [2.011, 0.913, 14.778], [2.336, 0.606, 7.654], [0.365, 3.382, 13.834], [7.866, 4.524, 5.935], [10.297, 0.241, 10.526], [9.377, 0.523, 6.489], [7.292, 7.122, 5.927], [1.704, 3.716, 6.04], [3.676, 7.601, 5.187], [1.979, 0.696, 6.059], [1.491, 0.35, 12.301], [6.535, 6.858, 12.276], [3.804, 6.419, 7.366], [4.608, 0.813, 9.0], [5.223, 3.168, 11.771], [7.484, 0.265, 9.858], [8.884, 2.026, 6.036], [8.414, 7.812, 8.904], [9.402, 3.874, 7.946], [4.685, 5.792, 8.558], [0.396, 0.261, 5.911], [1.579, 3.393, 10.295], [1.886, 3.128, 13.216], [2.661, 4.949, 5.477], [9.754, 5.168, 8.85], [0.123, 4.007, 5.678], [3.666, 2.759, 11.592], [5.914, 7.379, 15.562], [5.23, 4.787, 11.584], [7.801, 7.608, 10.36], [7.172, 8.71, 6.359], [8.959, 4.859, 11.94], [6.047, 2.296, 10.69], [8.358, 9.813, 5.99], [4.127, 9.036, 5.866], [3.829, 6.07, 5.784], [2.122, 2.226, 5.483], [5.261, 6.39, 11.408], [5.876, 0.724, 10.205], [5.762, 9.239, 5.693], [9.552, 8.891, 9.141], [7.765, 6.812, 19.53], [1.275, 8.41, 15.107], [7.525, 4.259, 20.02], [3.953, 9.418, 22.279], [0.452, 5.537, 23.759], [2.2, 1.582, 23.382], [0.725, 8.254, 18.644], [7.449, 4.174, 22.289], [4.107, 3.276, 18.259], [2.202, 6.834, 23.387], [9.192, 5.585, 21.807], [7.454, 7.982, 23.813], [9.189, 0.334, 21.795], [0.451, 7.98, 23.809], [4.019, 9.682, 20.081], [0.451, 4.171, 22.284], [9.448, 9.126, 18.211], [7.326, 7.597, 16.358], [5.54, 5.902, 14.997], [5.704, 8.304, 21.998], [4.525, 7.668, 16.37], [2.2, 5.584, 21.803], [2.192, 9.887, 18.172], [9.433, 5.627, 19.573], [7.449, 2.729, 23.811], [7.451, 9.42, 22.279], [9.198, 3.058, 21.995], [7.486, 3.319, 18.041], [9.2, 8.304, 21.995], [0.45, 9.419, 22.28], [7.446, 0.287, 23.753], [6.194, 8.471, 14.396], [8.361, 8.899, 14.832], [0.592, 9.63, 20.214], [9.197, 1.584, 23.381], [5.7, 3.058, 21.997], [2.067, 0.621, 19.74], [5.703, 5.586, 21.805], [5.391, 7.496, 18.904], [7.269, 9.943, 20.039], [3.813, 8.598, 18.117], [3.719, 1.836, 19.644], [3.953, 0.284, 23.752], [2.203, 3.055, 21.992], [0.452, 2.728, 23.804], [9.801, 5.59, 16.113], [5.698, 0.335, 21.793], [3.952, 7.979, 23.809], [8.334, 1.633, 18.181], [2.202, 8.305, 21.995], [4.052, 2.005, 16.65], [5.703, 6.833, 23.391], [10.426, 9.85, 14.382], [6.046, 0.966, 16.383], [5.699, 1.58, 23.382], [7.644, 10.402, 15.842], [2.712, 4.739, 17.805], [0.443, 0.287, 23.752], [5.504, 0.493, 19.715], [8.258, 8.839, 12.823], [2.069, 5.529, 19.676], [6.79, 2.886, 16.0], [0.463, 4.361, 20.142], [0.377, 6.951, 20.172], [7.448, 5.538, 23.769], [9.2, 6.835, 23.391], [3.948, 2.727, 23.811], [3.951, 4.171, 22.286], [2.198, 0.332, 21.799], [0.57, 1.679, 19.356], [3.951, 5.537, 23.761], [3.954, 4.616, 20.11], [4.73, 9.446, 13.188], [3.702, 4.059, 15.069], [9.374, 0.439, 19.525], [2.042, 7.894, 16.81], [5.673, 4.6, 18.042], [10.244, 1.885, 13.84], [8.927, 4.652, 17.715], [3.613, 2.177, 14.653], [5.865, 2.031, 18.43], [1.079, 8.417, 11.405], [7.366, 8.531, 18.351], [1.718, 6.552, 14.394], [8.211, 5.203, 15.084], [0.392, 4.149, 15.244], [3.209, 5.823, 15.941], [6.647, 4.263, 14.423], [2.185, 7.139, 12.447], [0.086, 6.392, 17.868], [5.933, 5.781, 19.687], [5.501, 10.0, 17.839], [2.702, 7.345, 19.194], [2.409, 5.272, 11.815]]}, "structure_after_r2SCAN": {"cell_angstrom": [10.5, 10.5, 29.0], "elements": "O O Si O O O O Si O O O Si O O O Si O Si Si O O O O O O O Si O Si Si O O O Si O O Si O Si O Si O O O O Si O O Si O Si O O O O Si O O Si O O Si Si O O Si Si O Si Si O O O Hf O Hf O Hf Hf Hf Hf Hf O O O O O Hf O O O O O O O Hf O Hf O Hf O Hf O O Hf O Hf O Hf O O O Hf O O O O Hf O O O O O Hf O Hf Hf O O O Hf O Hf O O O O Hf O Hf O O O O Tm O Tm O O O O Zr O O Tm O O O Tm Zr Zr O Zr O O O", "tags": "0111011001111001111101001101100101010000011001100000110001111011000011011112221212222212111212112221222111221211112221221212112112111111222221211111111111111111111111", "positions_angstrom": [[8.967, 6.445, 8.229], [5.142, 0.517, 14.637], [2.464, 3.654, 11.649], [5.14, 6.709, 9.815], [9.405, 0.626, 8.116], [9.203, 6.419, 12.294], [9.183, 4.772, 10.311], [9.169, 3.607, 6.36], [5.308, 5.463, 5.402], [5.583, 2.798, 13.281], [4.269, 7.316, 12.145], [8.059, 7.495, 11.913], [2.824, 8.792, 13.654], [7.286, 8.563, 7.993], [1.901, 3.538, 7.642], [0.921, 0.631, 13.712], [10.416, 4.243, 12.585], [2.019, 4.327, 9.017], [9.105, 10.414, 9.497], [2.509, 9.884, 9.815], [4.008, 9.13, 7.482], [3.601, 4.729, 9.174], [6.119, 5.39, 7.834], [0.86, 5.498, 8.903], [5.392, 10.288, 11.357], [10.062, 7.573, 15.276], [3.455, 10.267, 8.478], [7.793, 4.093, 12.534], [1.257, 9.954, 10.9], [6.698, 5.622, 6.282], [3.082, 10.198, 5.32], [2.16, 0.914, 14.715], [2.336, 0.606, 7.654], [0.525, 3.371, 13.777], [7.866, 4.524, 5.935], [10.335, 0.216, 10.521], [9.377, 0.523, 6.489], [7.292, 7.122, 5.927], [1.704, 3.716, 6.04], [3.676, 7.601, 5.187], [1.979, 0.696, 6.059], [1.589, 0.349, 12.243], [6.644, 6.783, 12.27], [3.804, 6.419, 7.366], [4.608, 0.813, 9.0], [5.336, 3.14, 11.706], [7.515, 0.224, 9.837], [8.884, 2.026, 6.036], [8.414, 7.812, 8.904], [9.402, 3.874, 7.946], [4.685, 5.792, 8.558], [0.396, 0.261, 5.911], [1.628, 3.372, 10.282], [2.028, 3.102, 13.147], [2.661, 4.949, 5.477], [9.754, 5.168, 8.85], [0.123, 4.007, 5.678], [3.78, 2.738, 11.502], [6.155, 7.349, 15.46], [5.351, 4.753, 11.513], [7.795, 7.57, 10.338], [7.172, 8.71, 6.359], [9.076, 4.831, 11.919], [6.146, 2.272, 10.617], [8.358, 9.813, 5.99], [4.127, 9.036, 5.866], [3.829, 6.07, 5.784], [2.122, 2.226, 5.483], [5.355, 6.356, 11.392], [5.916, 0.706, 10.154], [5.762, 9.239, 5.693], [9.565, 8.875, 9.139], [8.109, 6.811, 19.38], [1.436, 8.429, 15.037], [7.861, 4.247, 19.871], [4.313, 9.419, 22.129], [0.811, 5.538, 23.609], [2.56, 1.582, 23.232], [1.048, 8.246, 18.504], [7.808, 4.175, 22.139], [4.433, 3.289, 18.17], [2.561, 6.835, 23.237], [9.551, 5.585, 21.657], [7.813, 7.983, 23.664], [9.549, 0.334, 21.646], [0.811, 7.981, 23.66], [4.366, 9.678, 19.945], [0.81, 4.172, 22.134], [9.788, 9.134, 18.048], [7.573, 7.565, 16.237], [5.748, 5.868, 14.945], [6.064, 8.305, 21.848], [4.777, 7.684, 16.256], [2.56, 5.584, 21.654], [2.541, 9.898, 18.021], [9.763, 5.61, 19.429], [7.808, 2.73, 23.661], [7.81, 9.421, 22.129], [9.557, 3.059, 21.845], [7.802, 3.309, 17.885], [9.56, 8.305, 21.845], [0.81, 9.42, 22.13], [7.805, 0.288, 23.603], [6.399, 8.448, 14.299], [8.563, 8.905, 14.709], [0.948, 9.632, 20.061], [9.556, 1.584, 23.231], [6.059, 3.058, 21.848], [2.416, 0.621, 19.594], [6.062, 5.587, 21.655], [5.727, 7.488, 18.773], [7.626, 9.958, 19.889], [4.134, 8.604, 18.004], [4.078, 1.827, 19.542], [4.312, 0.285, 23.602], [2.562, 3.055, 21.842], [0.811, 2.728, 23.654], [10.036, 5.599, 15.98], [6.058, 0.335, 21.644], [4.311, 7.98, 23.659], [8.677, 1.648, 18.039], [2.561, 8.305, 21.845], [4.303, 2.026, 16.558], [6.062, 6.834, 23.242], [10.564, 9.863, 14.315], [6.267, 0.959, 16.251], [6.058, 1.581, 23.232], [7.854, 10.39, 15.726], [3.04, 4.735, 17.688], [0.802, 0.287, 23.602], [5.844, 0.497, 19.578], [8.4, 8.836, 12.708], [2.395, 5.535, 19.536], [7.057, 2.842, 15.876], [0.805, 4.359, 19.995], [0.715, 6.938, 20.025], [7.807, 5.538, 23.619], [9.559, 6.835, 23.241], [4.307, 2.727, 23.661], [4.311, 4.172, 22.136], [2.558, 0.332, 21.649], [0.934, 1.685, 19.204], [4.31, 5.537, 23.611], [4.306, 4.612, 19.971], [4.86, 9.403, 13.144], [3.879, 4.057, 14.941], [9.727, 0.449, 19.374], [2.299, 7.908, 16.678], [5.999, 4.599, 17.898], [10.379, 1.889, 13.772], [9.204, 4.679, 17.577], [3.784, 2.167, 14.588], [6.184, 2.034, 18.288], [1.124, 8.392, 11.39], [7.686, 8.536, 18.215], [1.845, 6.548, 14.328], [8.431, 5.156, 14.968], [0.616, 4.12, 15.19], [3.432, 5.834, 15.827], [6.84, 4.218, 14.35], [2.284, 7.12, 12.392], [0.412, 6.372, 17.724], [6.282, 5.777, 19.541], [5.821, 9.998, 17.721], [3.024, 7.342, 19.049], [2.534, 5.258, 11.751]]}, "notes_on_the_results": {"known_limit": "Where our DFT code holds a lanthanide's 4f shell in the core, it uses pslibrary's PAW files with an added f projector. That projector was set by agreement with VASP, so a repeat in VASP isn't wholly independent. "}, "run_times": ["melt and quench of 2 cells with the learned potential PET-MAD, 64 runs (166 atoms): 2,627 to 6,850 s each on 4 vCPUs (AMD EPYC, Intel Xeon).", "r²SCAN relaxation in our DFT code, 128 runs (166 atoms): 137 to 1,995 s each on 16 vCPUs (AMD EPYC, Intel Xeon).", "HSE06 single point in our DFT code, 4 runs (166 atoms): 693 to 1,357 s each on 16 vCPUs (AMD EPYC, Intel Xeon)."]}